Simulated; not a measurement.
{"formula": "Ti4Ni2P3", "space_group": "Amm2", "property": "electric field gradients and quadrupole couplings", "method": {"name": "r²SCAN", "program": "our DFT code", "known_error": "In our tests on 74 crystals, 83 quadrupole couplings of various elements lay typically 10% from the measured ones, and within 25% four times in five, though small ones can be far off."}, "notes": ["The gradients are for atoms at rest. Vzz is the tensor's principal value of largest size. A coupling is the size of eQVzz/h, for the isotope's tabulated quadrupole moment Q (Stone, IAEA, INDC(NDS)-0833, 2021). A site's number counts its element's sites in the structure's order.", "The gradient at Ni is less sure than the known error says. In our repeats of gradients over 0.3 × 10²¹ V/m² that passed our other checks, our DFT code's and VASP's sizes differed by over a quarter at 17 of 48 sites of Ni and 12 of 44 of Ir, against 4% of all others."], "caution": "Some of these results are doubtful; see the notes after them.", "values": {"sites": {"Ti1": {"Vzz_1e21_V_per_m2": -3.67, "asymmetry": 0.17, "Vzz_axis": "along c (towards a neighbouring P)", "isotope": "49Ti", "quadrupole_coupling_size_MHz": 21.9, "highest_NQR_line_MHz": 4.68}, "Ti2": {"Vzz_1e21_V_per_m2": 1.53, "asymmetry": 0.31, "Vzz_axis": "along a", "isotope": "49Ti", "quadrupole_coupling_size_MHz": 9.13, "highest_NQR_line_MHz": 1.94}, "Ti3": {"Vzz_1e21_V_per_m2": 2.71, "asymmetry": 0.85, "Vzz_axis": "at 71° to its shortest bond (to P)", "isotope": "49Ti", "quadrupole_coupling_size_MHz": 16.2, "highest_NQR_line_MHz": 3.19}, "Ni": {"Vzz_1e21_V_per_m2": 1.26, "asymmetry": 0.61, "isotope": "61Ni", "quadrupole_coupling_size_MHz": 4.92, "highest_NQR_line_MHz": 2.61}, "P1": {"Vzz_1e21_V_per_m2": 2.8, "asymmetry": 0.87}, "P2": {"Vzz_1e21_V_per_m2": 2.94, "asymmetry": 0.17}}}, "structure": {"cell": {"a": 3.46, "b": 10.777, "c": 6.314}, "sites": [["Ti", "2a", 0, 0, 0], ["Ti", "2b", 0.5, 0, 0.3434], ["Ti", "4d", 0, 0.2047, 0.3811], ["Ni", "4e", 0.5, 0.1273, 0.7152], ["P", "2a", 0, 0, 0.6116], ["P", "4e", 0.5, 0.1694, 0.082]], "relaxed_in": "r²SCAN", "starting_structure": "a calculated one, made by putting other elements into a structure from the Materials Project or the Crystallography Open Database and relaxing it with the learned potential PET-OMat"}, "ground_state": {"method": "r²SCAN", "program": "our DFT code", "energy_above_hull_meV_per_atom": 15, "magnetic_order": "none"}, "notes_on_the_results": {"notes": ["At Ni, P1 and P2, a coarser mesh of k-points may change the gradient by up to a quarter, or by 0.04 × 10²¹ V/m² where it is small.", "Where the asymmetry is near 1, Vzz's sign and axis say little."]}, "run_times": {"this_property": ["Our DFT code, r²SCAN single point with electric field gradients, 2 runs (9 atoms): 19 s (1,512 k-points) and 41 s (3,328 k-points) on 16 vCPUs (AMD EPYC)."]}}